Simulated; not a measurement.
{"formula": "FrNaAg2Po2", "space_group": "P-3m1", "property": "orbital make-up of the electronic states", "method": {"name": "r²SCAN+rVV10, with Löwdin's projections of the states", "program": "our DFT code", "known_error": "In our tests on 61 crystals, our DFT code and VASP agreed within 0.05 eV on a centre and 1 point on a share nine times in ten, but another choice of orbitals often changes a share by 10 to 60% of itself, and typically moves a centre by 0.1 eV, or by 0.3 for an early metal's d and 0.7 for a metal's p."}, "notes": ["Our DFT code projects the states on free atoms' orbitals, made orthogonal by Löwdin's method, and our own script averages over energy, so counts and shares are approximate.", "A shell's centre is the mean energy of the middle 80% of its filled states, over all its element's atoms, and its marks are the means around their 10% and 90% points. Its count includes its share of the bonds, so a formally empty shell has one too.", "Energies are from the valence-band top, and states are counted down to −12 eV, or −17 for Po 6p. A shell may have gaps between its marks, so its centre is a mean and needn't be a level. Weight in a distant band can pull a mark far out, and the centre too.", "The shares of the highest filled and the lowest empty state are means over any states that are degenerate with them. Those within 0.3 eV can differ, since a flatter band nearby can outweigh that state.", "These states are calculated without spin–orbit coupling, which would split Po 6p, and could mix or swap the make-up of the band edges.", "The remaining notes are on the crystal's structure and ground state.", "Nearly all the compounds of Fr and Po from which the hull is built are copies of like elements' compounds, so a missing competing phase is likelier than usual.", "Without spin–orbit coupling, the gap in r²SCAN+rVV10 of a compound of Pb, Bi or Po can be far wider than the real one, as it is in PbTe and Bi₂Te₃.", "With spin–orbit coupling a gap in r²SCAN+rVV10 is usually too narrow, so it needn't be nearer the real one than the gap without."], "caution": "Some of these results are doubtful; see the notes after them.", "values": {"filled_shells": {"Ag 4d": {"electrons_per_atom": 9.9, "centre_eV": -4.23, "lower_mark_eV": -4.7, "upper_mark_eV": -3.2}, "Po 6p": {"electrons_per_atom": 5.0, "centre_eV": -2.16, "lower_mark_eV": -4.6, "upper_mark_eV": -0.7}}, "shares_within_0.3_eV_of_the_valence_band_top_percent": {"Po 6p": 81, "Ag 4d": 15, "the rest": 3}, "shares_within_0.3_eV_of_the_conduction_band_bottom_percent": {"Po 6p": 16, "Ag 4d": 1, "the rest": 83}, "shares_of_the_highest_filled_state_percent": {"Po 6p": 82, "Ag 4d": 16, "the rest": 2}, "shares_of_the_lowest_empty_state_percent": {"Po 6p": 5, "the rest": 95}}, "structure": {"cell": {"a": 4.945, "c": 9.3}, "sites": [["Fr", "1a", 0, 0, 0], ["Na", "1b", 0, 0, 0.5], ["Ag", "2d", "1/3", "2/3", 0.3625], ["Po", "2d", "1/3", "2/3", 0.7069]], "relaxed_in": "r²SCAN+rVV10", "starting_structure": "a guess, made by putting other elements into another crystal's structure, with its cell estimated from like compounds, by learned potentials and a fit to DFT's volumes"}, "ground_state": {"method": "r²SCAN+rVV10", "program": "our DFT code", "energy_above_hull_meV_per_atom": 14, "magnetic_order": "none"}, "repeats": [{"of": "the analysis of the shells", "report": ["Our own script projected VASP's r²SCAN+rVV10 states of our DFT code's structure on free atoms' orbitals, made orthogonal by Löwdin's method, so counts and shares are approximate.", "Filled states per atom, of the shells that this analysis covers, with their centre, and in brackets their mean energies around the 10% and the 90% mark: Ag 4d, 9.9 electrons at −4.22 eV (−4.68 to −3.14); Po 6p, 5.0 electrons at −2.16 eV (−4.60 to −0.69).", "Energies are from the valence-band top, and states are counted down to −12 eV, or −17 for Po 6p. A shell may have gaps between its marks, and a little weight in a distant band can pull either one far out."]}, {"of": "the analysis of the band edges", "report": ["Our own script projected VASP's r²SCAN+rVV10 states of our DFT code's structure on free atoms' orbitals, made orthogonal by Löwdin's method, so counts and shares are approximate.", "States within 0.3 eV of the valence-band top: 81% Po 6p, 15% Ag 4d and 3% in other orbitals. The highest filled state itself is 82% Po 6p and 16% Ag 4d.", "States within 0.3 eV of the conduction-band bottom: 15% Po 6p, 1% Ag 4d and 84% in other orbitals. The band is so light there that few of the mesh's points lie near its edge, so these shares may be off by 10 points. The lowest empty state itself is 4% Po 6p and 95% in other orbitals.", "The analysis covers only Ag 4d and Po 6p, so any other shell, such as the s of Fr, Na and Ag, counts among the other orbitals, however large its part."]}], "notes_on_the_results": {"notes": ["At the conduction-band bottom the band is so light that few k-points lie near it, so the shares within 0.3 eV of it may be off by 10 points.", "The rest of the states lies in shells that aren't named, such as most elements' outer s, or in no orbital, as between the atoms. At the conduction-band bottom it is so large that the named shells are a poor description. Most metals' empty p shells aren't projected on, so their neighbours' counts and shares take in part of that weight."]}, "run_times": {"this_property": ["Our DFT code, r²SCAN+rVV10 single point with density of states (6 atoms, 196 k-points, 1,014-point k-mesh for the density of states): 26 s on 16 vCPUs (Intel Xeon)."]}}